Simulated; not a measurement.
{"formula": "Ba2PdZn3Ga4", "space_group": "P-4m2", "property": "plasma frequency and Fermi velocity", "method": {"name": "r²SCAN", "program": "The DFT code and BoltzTraP2 26.3.1", "known_error": "In our tests on 28 metals, its plasma frequencies missed the measured ones by 13% in the median and were mostly too high, most of all in the magnets Fe and FeSn, at 1.7 and 2.6 times the measured."}, "notes": ["BoltzTraP2 interpolated the bands from 616 irreducible k-points. The sums over the Fermi surface are at 300 K, without spin–orbit coupling. The plasma frequency is Drude's, unscreened. All electrons are taken to have one mean free path λ, which isn't calculated. Correlations that make electrons heavier are left out."], "values": {"plasma_frequency_eV": 4.44, "rms_fermi_velocity_1e5_m_per_s": 6.28, "resistivity_times_mean_free_path_1e-16_ohm_m2": 16.7, "lowest_plasma_frequency_eV": 3.05, "highest_plasma_frequency_eV": 4.99, "resistivity_times_mean_free_path_along_best_axis_1e-16_ohm_m2": 13.2, "resistivity_times_mean_free_path_along_worst_axis_1e-16_ohm_m2": 36.2}, "structure": {"cell": {"a": 4.525, "c": 10.672}, "sites": [["Ba", "2g", 0, 0.5, 0.2468], ["Pd", "1a", 0, 0, 0], ["Zn", "1b", 0.5, 0.5, 0], ["Zn", "2g", 0, 0.5, 0.6296], ["Ga", "1c", 0.5, 0.5, 0.5], ["Ga", "1d", 0, 0, 0.5], ["Ga", "2g", 0, 0.5, 0.8867]], "relaxed_in": "r²SCAN", "starting_structure": "a calculated one from the Alexandria database"}, "ground_state": {"method": "r²SCAN", "program": "dft", "energy_above_hull_meV_per_atom": 53, "magnetic_order": "none"}, "notes_on_the_results": {"notes": ["The plasma frequency is 4.99 eV in the ab plane and 3.05 along c, with a root mean square of 4.44. On their own k-mesh, these sums have 0.42 states per eV and atom at the Fermi level.", "The resistivity times λ is 13.2 × 10⁻¹⁶ Ω m² in the ab plane and 36.2 along c, with a harmonic mean of 16.7."]}, "run_times": {"this_property": ["r²SCAN single point with band energies (10 atoms, 196 k-points, bands at 42 k-points): 29 s on 4 vCPUs (AMD EPYC).", "r²SCAN single point with band energies, 6 runs (10 atoms, 196 k-points): from 18 s (bands at 234 k-points) to 36 s (bands at 320 k-points) on 16 vCPUs (AMD EPYC), summing to 2.7 min.", "BoltzTraP2, band interpolation and Boltzmann transport, 4 runs (10 atoms, 6 bands): from 6 s (42 irreducible k-points) to 9 s (616 irreducible k-points) on 4 vCPUs (AMD EPYC), summing to 31 s.", "Together these used 47 vCPU-minutes."]}}